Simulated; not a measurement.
{"formula": "Ti3Mo2Ir", "space_group": "Cmmm", "property": "plasma frequency and Fermi velocity", "method": {"name": "r²SCAN", "program": "The DFT code and BoltzTraP2 26.3.1", "known_error": "In our tests on 28 metals, its plasma frequencies missed the measured ones by 13% in the median and were mostly too high, most of all in the magnets Fe and FeSn, at 1.7 and 2.6 times the measured."}, "notes": ["BoltzTraP2 interpolated the bands from 2430 irreducible k-points. The sums over the Fermi surface are at 300 K, without spin–orbit coupling. The plasma frequency is Drude's, unscreened. All electrons are taken to have one mean free path λ, which isn't calculated. Correlations that make electrons heavier are left out."], "values": {"plasma_frequency_eV": 6.16, "rms_fermi_velocity_1e5_m_per_s": 5.15, "resistivity_times_mean_free_path_1e-16_ohm_m2": 7.16, "lowest_plasma_frequency_eV": 5.48, "highest_plasma_frequency_eV": 7.12, "resistivity_times_mean_free_path_along_best_axis_1e-16_ohm_m2": 5.41, "resistivity_times_mean_free_path_along_worst_axis_1e-16_ohm_m2": 8.85}, "structure": {"cell": {"a": 4.476, "b": 13.285, "c": 3.085}, "sites": [["Ti", "2a", 0, 0, 0], ["Ti", "4i", 0, 0.3338, 0], ["Mo", "4j", 0, 0.1665, 0.5], ["Ir", "2c", 0.5, 0, 0.5]], "relaxed_in": "r²SCAN", "starting_structure": "a calculated one from the Alexandria database"}, "ground_state": {"method": "r²SCAN", "program": "dft", "energy_above_hull_meV_per_atom": 49, "magnetic_order": "none"}, "notes_on_the_results": {"notes": ["The plasma frequency is 7.12 eV along c, 5.75 along a and 5.48 along b, with a root mean square of 6.16. On their own k-mesh, these sums have 0.84 states per eV and atom at the Fermi level.", "The resistivity times λ is 5.41 × 10⁻¹⁶ Ω m² along c, 8.27 along a and 8.85 along b, with a harmonic mean of 7.16."]}, "run_times": {"this_property": ["r²SCAN single point with band energies, 4 runs (6 atoms, 486 k-points): from 12 s to 26 s (both of those: bands at 320 k-points) on 4 vCPUs (AMD EPYC), summing to 84 s.", "r²SCAN single point with band energies, 4 runs (6 atoms, 486 k-points): from 9 s (bands at 375 k-points) to 14 s (bands at 1,215 k-points) on 16 vCPUs (AMD EPYC), summing to 50 s.", "BoltzTraP2, band interpolation and Boltzmann transport, 4 runs (6 atoms, 7 bands): from 6 s (149 irreducible k-points) to 33 s (2,430 irreducible k-points) on 4 vCPUs (AMD EPYC), summing to 55 s.", "Together these used 23 vCPU-minutes."]}}